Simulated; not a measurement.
{"formula": "BaSrTiSe4", "space_group": "P2_1/m", "property": "Seebeck coefficient against doping and temperature", "of": {"carriers": "electrons"}, "method": {"name": "Boltzmann equation at a constant relaxation time, on HSE06's bands with spin–orbit coupling, as our own script fitted them to its levels and r²SCAN's", "program": "The DFT code and BoltzTraP2 26.3.1", "known_error": "In our only tests with gaps over 1 eV in r²SCAN, on three oxides and TiCoSb, whose gaps reach 2.2 eV, it fell short of all 14 measured coefficients, typically by a third. Our checks add no k-points between the lines that a note describes, so a value can occasionally be off by several times what they show, above all where many bands cross near an edge, as in a supercell."}, "notes": ["Each mass is that of one parabolic band with as many electrons and the same conductivity or Seebeck coefficient.", "The values without an axis are for grains of all orientations side by side. In so low a symmetry the axes are the conductivity's principal ones, which are found anew at each doping and temperature.", "While one sign of carrier conducts, the coefficient depends on how the relaxation time changes with energy, and not on its length. The second set of values has scattering in proportion to the density of states, which in doped crystals missed measurements by more, nearly always falling short, and sometimes had the wrong sign.", "The highest power factor is sought among the dopings of 10¹⁷ to 10²¹ per cm³ that give the coefficient the carriers' own sign, and leave the Fermi level within 0.5 eV of the gap.", "Doping only moves the Fermi level in the static crystal's bands, which is crude at 10²¹ per cm³. Phonon drag and polarons are left out, and whether the crystal can be so doped or so heated isn't calculated.", "The remaining notes are on the crystal's structure and ground state.", "The gap in r²SCAN+rVV10 is typically 20 to 30% too narrow, by our tests."], "structure": {"cell": {"a": 7.053, "b": 6.983, "c": 8.948, "beta": 108.31}, "sites": [["Ba", "2e", 0.2284, 0.25, 0.4305], ["Sr", "2e", 0.277, 0.25, 0.9502], ["Ti", "2e", 0.7198, 0.25, 0.8067], ["Se", "2e", 0.903, 0.25, 0.0767], ["Se", "2e", 0.9172, 0.25, 0.6339], ["Se", "4f", 0.4911, 0.5086, 0.7485]], "relaxed_in": "r²SCAN+rVV10", "starting_structure": "a calculated one from the Alexandria database"}, "values": {"net_doping_per_cm3": [1e+18, 1e+19, 1e+20, 1e+21], "seebeck_coefficient_microvolt_per_K": {"300 K": [-520, -326, -156, -40], "600 K": [-629, -431, -241, -85], "900 K": [-694, -496, -301, -131]}, "seebeck_coefficient_with_scattering_by_density_of_states_microvolt_per_K": {"300 K": [-439, -247, -92, -9], "600 K": [-551, -354, -169, -25], "900 K": [-618, -420, -227, -56]}, "seebeck_coefficient_by_axis_microvolt_per_K": {"best conducting": {"300 K": [-535, -340, -165, -43], "600 K": [-637, -440, -248, -83], "900 K": [-695, -496, -301, -123]}, "second": {"300 K": [-526, -331, -160, -39], "600 K": [-631, -434, -243, -80], "900 K": [-692, -494, -299, -124]}, "third": {"300 K": [-476, -282, -117, -28], "600 K": [-590, -393, -208, -123], "900 K": [-697, -500, -312, -189]}}, "conductivity_over_relaxation_time_1e18_per_ohm_m_s": {"300 K": [0.024, 0.24, 2.2, 15], "600 K": [0.019, 0.19, 1.8, 13], "900 K": [0.014, 0.14, 1.4, 10]}, "conductivity_over_relaxation_time_by_axis_1e18_per_ohm_m_s": {"best conducting": {"300 K": [0.031, 0.31, 3.0, 24], "600 K": [0.027, 0.27, 2.6, 20], "900 K": [0.02, 0.2, 2.0, 15]}, "second": {"300 K": [0.028, 0.28, 2.6, 20], "600 K": [0.023, 0.23, 2.2, 16], "900 K": [0.017, 0.17, 1.6, 12]}, "third": {"300 K": [0.013, 0.12, 0.91, 2.9], "600 K": [0.0073, 0.071, 0.62, 3.2], "900 K": [0.0048, 0.048, 0.45, 3.2]}}, "fermi_level_above_the_conduction_band_bottom_eV": {"300 K": [-0.09, -0.02, 0.05, 0.22], "600 K": [-0.24, -0.12, 0.0, 0.19], "900 K": [-0.44, -0.26, -0.07, 0.14]}, "conductivity_mass_in_electron_masses": {"300 K": [1.2, 1.2, 1.3, 1.8], "600 K": [1.5, 1.5, 1.5, 2.2], "900 K": [2.0, 2.0, 2.1, 2.8]}, "seebeck_mass_in_electron_masses": {"300 K": [1.2, 1.3, 1.4, 1.4], "600 K": [1.4, 1.4, 1.5, 1.5], "900 K": [1.6, 1.6, 1.6, 1.7]}, "highest_power_factor_over_relaxation_time_1e10_W_per_m_K2_s": {"300 K": 5.6, "600 K": 13, "900 K": 18}, "doping_at_that_power_factor_per_cm3": {"300 K": 2e+20, "600 K": 3e+20, "900 K": 5e+20}, "seebeck_coefficient_at_that_power_factor_microvolt_per_K": {"300 K": -120, "600 K": -159, "900 K": -171}, "gap_of_these_bands_eV": 2.55}, "ground_state": {"method": "r²SCAN+rVV10", "program": "dft", "energy_above_hull_meV_per_atom": 19, "magnetic_order": "none"}, "notes_on_the_results": {"notes": ["The bands are r²SCAN's, corrected by a fit to HSE06's own levels at 48 k-points. Near the edges the fit misses a point that is left out of it by about 12 meV, on average.", "The bands have a gap of 2.55 eV, against a gap of 2.05 eV in r²SCAN with spin–orbit coupling.", "Within 0.3 eV of their bottom, the conduction bands have minima at the zone-boundary point k = (0.5, 0, 0) (one valley). Here k is in the reciprocal axes of the conventional cell. Valleys with a barrier of under 15 meV between them count as one. Where two bands cross, the interpolation can make the crossing look like a valley.", "The sums count the calculated bands' states within 1.2 eV of the band edges, with BoltzTraP2's limit on the Fermi function's argument (fd._FD_XMAX) set to 60. For the second set, our script finds the mean squared velocity at each energy in bins of 0.005 meV, on up to eight randomly shifted k-meshes.", "BoltzTraP2 interpolated the bands from 653 k-points that symmetry leaves distinct, and misses further points near the edges by about 1 meV. The crystal's lattice planes lie up to 8.5 Å apart, so each k-point near a band edge was put on a line of 12 across the zone, at right angles to those planes. As a check, the sums were repeated with lines of half as many, and with a Fourier series that is smoother from one line to the next, each time with other random shifts. That changes the given tables of Seebeck coefficients and conductivities by 5% or less, with a coefficient's size taken as at least 86 μV/K and at most 500."]}, "run_times": {"this_property": ["r²SCAN single point (14 atoms, 24 k-points): 15 s on 4 vCPUs (AMD EPYC).", "r²SCAN single point (14 atoms, 96 k-points): 12 s on 16 vCPUs (AMD EPYC).", "r²SCAN single point with band energies (14 atoms, 24 k-points, bands at 76 k-points): 18 s on 16 vCPUs (AMD EPYC).", "r²SCAN single point with band energies, 2 runs (14 atoms, 24 k-points): 15 s (bands at 13 k-points) and 20 s (bands at 22 k-points) on 4 vCPUs (AMD EPYC).", "r²SCAN+SOC single point with band energies, 10 runs (14 atoms, 24 k-points): from 17 s (bands at 9 k-points) to 1.8 min (bands at 64 k-points) on 16 vCPUs, summing to 11 min.", "Gaussian-process model of a hybrid's correction to the bands, 4 runs: 3 to 4 s each on 4 vCPUs (AMD EPYC), summing to 13 s.", "HSE06+SOC single point with band energies, 6 runs (14 atoms, 12 k-points, light settings): from 1.8 min (bands at 6 k-points) to 2.7 min (bands at 9 k-points) on 32 vCPUs (Intel Xeon), summing to 13 min.", "r²SCAN+SOC single point with band energies, 4 runs (14 atoms, 24 k-points): from 66 s (bands at 72 k-points) to 5.7 min (bands at 73 k-points) on 16 vCPUs (Intel Xeon), summing to 11 min.", "BoltzTraP2, band interpolation and Boltzmann transport, 3 runs (14 atoms, 17 bands): from 20 s (653 irreducible k-points) to 23 s (524 irreducible k-points) on 4 vCPUs (AMD EPYC), summing to 64 s.", "BoltzTraP2, band interpolation and search for valleys (14 atoms, 17 bands, 370 irreducible k-points): 3 s on 4 vCPUs (AMD EPYC).", "Together these used 13 vCPU-hours."]}}